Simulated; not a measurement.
{"formula": "Mn3C2", "space_group": "Pnma", "property": "electric field gradients and quadrupole couplings", "method": {"name": "r²SCAN", "program": "dft", "known_error": "In our tests on 74 crystals, none a known magnet or with a U, 83 quadrupole couplings lay typically 10% from the measured ones, but small ones can be far off, and in four salts with nearly degenerate d orbitals Fe's Mössbauer splittings were mostly 1.6 to 3 times too large."}, "notes": ["The gradients are for atoms at rest. Vzz is the tensor's principal value of largest size. A coupling is the size of eQVzz/h, for the isotope's tabulated quadrupole moment Q (Stone, IAEA, INDC(NDS)-0833, 2021). A site's number counts its element's sites in the structure's order.", "The remaining notes are on the crystal's structure and ground state.", "A non-collinear magnetic order, of which none was calculated, may be lower.", "r²SCAN can give a metal moments that are too large, or that the real one lacks, and can choose the wrong order."], "caution": "Some of these results are doubtful; see the notes after them.", "values": {"sites": {"Mn1": {"Vzz_1e21_V_per_m2": 2.61, "asymmetry": 0.29, "isotope": "55Mn", "quadrupole_coupling_size_MHz": 20.8, "highest_NQR_line_MHz": 6.15}, "Mn2": {"Vzz_1e21_V_per_m2": -2.64, "asymmetry": 0.3, "isotope": "55Mn", "quadrupole_coupling_size_MHz": 21.1, "highest_NQR_line_MHz": 6.21}, "Mn3": {"Vzz_1e21_V_per_m2": -3.35, "asymmetry": 0.28, "isotope": "55Mn", "quadrupole_coupling_size_MHz": 26.7, "highest_NQR_line_MHz": 7.89}, "C1": {"Vzz_1e21_V_per_m2": 0.79, "asymmetry": 0.14}, "C2": {"Vzz_1e21_V_per_m2": 1.1, "asymmetry": 0.18}}}, "structure": {"cell": {"a": 5.724, "b": 2.84, "c": 11.264}, "sites": [["Mn", "4c", 0.0379, 0.25, 0.0979], ["Mn", "4c", 0.1656, 0.25, 0.7286], ["Mn", "4c", 0.3648, 0.25, 0.9281], ["C", "4c", 0.0993, 0.25, 0.2856], ["C", "4c", 0.2337, 0.25, 0.5445]], "relaxed_in": "r²SCAN", "starting_structure": "a guess, made by putting other elements into another crystal's structure, and relaxing or resizing it with learned potentials"}, "ground_state": {"method": "r²SCAN", "program": "dft", "energy_above_hull_meV_per_atom": 86, "magnetic_order": "antiferromagnetic", "kind_of_order_is_decided_in_this_method": false}, "notes_on_the_results": {"notes": ["By Löwdin's projections, Mn1's d orbitals hold 5.66 electrons, and dxy + dx²−y² − (dxz + dyz)/2 − dz² is +0.07, with z along the axis of Vzz; Mn2's d orbitals hold 5.69 electrons, and dxy + dx²−y² − (dxz + dyz)/2 − dz² is −0.05, with z along the axis of Vzz; Mn3's d orbitals hold 5.72 electrons, and dxy + dx²−y² − (dxz + dyz)/2 − dz² is −0.01, with z along the axis of Vzz. These counts move charge from anions to cations, so they compare only between sites with like neighbours, and to about 0.03 electron. A positive imbalance makes Vzz more positive, but uneven p orbitals, which aren't counted, often outweigh it.", "At C1 and C2, a coarser mesh of k-points may change the gradient by up to a quarter, or by 0.04 × 10²¹ V/m² where it is small.", "The gradients are those of the magnetic state, whose order, uneven filling of the orbitals or slight distortion can give a site a gradient or an asymmetry that the structure's symmetry forbids. Where it makes a site's atoms differ, the largest is given. Vzz runs from +1.48 to +2.61 at Mn1, from −2.64 to −2.48 at Mn2, from −3.35 to −2.86 at Mn3, from +0.64 to +0.79 at C1 and from +1.04 to +1.10 at C2. An NQR line leaves out the hyperfine field of that order, which would split it.", "The remaining notes are on the crystal's structure and ground state.", "The magnetic order is undecided, since the lowest states are too close to rank with confidence.", "In its magnetic order, a distortion strains the crystal by up to 0.5% and shifts atoms by up to 0.02 Å, which is averaged out in the structure that is given."]}, "run_times": {"this_property": ["r²SCAN single point with electric field gradients, 2 runs (20 atoms, spin-polarised): 3.2 min (540 k-points) and 5.0 min (960 k-points) on 16 vCPUs (AMD EPYC).", "r²SCAN single point (20 atoms, 540 k-points, spin-polarised): 3.5 min on 16 vCPUs (AMD EPYC).", "Together these used 3.1 vCPU-hours."]}}